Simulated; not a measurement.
{"step": "PFO* → PO* + F*", "face": "Ir(111)", "about": "Part of a network of reactions for the thermal atomic layer deposition of Ir on itself. The slab was cut from the crystal at rev-vdW-DF2's lattice (a = 3.859 Å), and is 11.1 Å thick, with its lowest 67% of atoms held. In rev-vdW-DF2's tests of this slab with Cl, CO and an adatom, a finer k-mesh than the energies' moved an energy of adsorption by up to 0.02 eV (1.0%), a wider cell (where the site was the same) by 0.05 eV (2.3%), and more held layers by 0.06 eV (2.9%), where the percentages are of those energies' mean size.", "method": "Plane-wave PAW DFT in our DFT code. rev-vdW-DF2 made the structures and vibrations, from starts that learned potentials proposed, and r²SCAN+rVV10, optB88-vdW and RPBE are single points on those structures. optB88-vdW is close kin to rev-vdW-DF2, so their agreement shows little, and RPBE has no dispersion, so it binds large fragments too weakly. A star marks what is adsorbed. Each fragment is alone in its cell on a clean face, where a film that grows is crowded and rough. Energies are electronic, with no zero-point energy unless they say so. The slab is Ir96, with its lowest 64 atoms held, in a cell of 1.03 nm² by 27.5 Å, with a dipole correction. Its k-mesh is 2×2 shifted for structures and 3×3 shifted for energies, which are extrapolated from a Gaussian smearing of 0.2 eV. Each energy had a search for lower electronic states. rev-vdW-DF2's also tested for a magnet, and the other methods have spin only where it found one. Wavenumbers are with the slab held still, so by the reduced mass the stretch of a bond to one of its atoms is too low, by up to about half where that atom is much the lighter. Reactants and products are each at their lowest found, and apart, from runs that aren't among those timed here. Atoms count as bonded within 1.22 times the sum of their covalent radii plus 0.1 Å, and hollows of different stacking aren't told apart.", "search": "The learned potential PET-MAD began 18 scans and 40 guesses with the bonds half made, and refined the lowest, which it also tried at 24 other places. Another learned potential climbed from 32 copies of the lowest tops. DFT tried 1 of the lowest paths, and a lower one may exist. Moves between sites and conformers are taken to be faster than the step. One calculator jumped between all these structures, which is the likely cause of any warning on its trajectory's energy.", "known_errors": ["Against 15 barriers of small molecules on Ru, Rh, Ir and NiAl, derived from measurements (three are those of functionals that match molecular beams, one of them RPBE), the mean absolute error was 0.41 eV (46% of the mean size) in rev-vdW-DF2, 0.50 (55%) in r²SCAN+rVV10, 0.35 (39%) in optB88-vdW and 0.16 (18%) in RPBE. On average rev-vdW-DF2 put the 7 from the gas 0.56 eV (77%) too low, the 5 splittings on the surface 0.29 eV (31%) too low and the 3 recombinations 0.28 eV (22%) too high. In rev-vdW-DF2, 29 differences between them of over 0.2 eV (0.87 on average) were 58% off, and 86% had the right sign. So rev-vdW-DF2 missed our pass mark (0.2 eV and 25%, with differences under 50% off and 85% right in sign). RPBE met it. Trends between faces are barely tested. No measured case had a halogen, a precursor or a large ligand, or was on Mo or a silicide.", "A random 162 steps were searched again on PET-MAD alone, about three times as hard and from another seed. In rev-vdW-DF2 its top was over 0.1 eV lower (about 14% of a typical barrier) in 24, and that much higher in 11. Only 10 of the lower ones were converged saddles that lead to the products, and those were at most 0.5 eV lower.", "As a test of the program alone, VASP made r²SCAN+rVV10 single points on the same structures for 1099 steps of smaller fragments without spin. Its barriers differed from our DFT code's by a mean 0.004 eV (0.6% of their mean size), and by at most 0.03."], "outcome": "The top is a saddle that was converged on DFT's forces, with a negative curvature along its mode. DFT relaxations from its two sides gave the structures before and after it. Those could stop at 0.05 eV/Å, so either may be a shelf and no true minimum.", "top_above_the_reactants_eV": {"rev-vdW-DF2": 0.99, "r²SCAN+rVV10": 1.11, "optB88-vdW": 0.95, "RPBE": 0.94, "range": "0.17 eV, 17% of their mean size (0.16 eV without RPBE)"}, "reaction_energy_eV": {"rev-vdW-DF2": 0.62, "r²SCAN+rVV10": 0.67, "optB88-vdW": 0.59, "RPBE": 0.5, "range": "0.17 eV, 29% of their mean size (0.08 eV without RPBE)", "signs": "agree"}, "rates": {"about": "By transition-state theory, at kT/h over the highest in free energy of the top and the two sides, with no tunnelling, diffusion or count of equivalent paths. Where two fragments meet, a constant is per site, and is to be multiplied by both coverages. The adsorbate's atoms vibrate harmonically on a rigid slab, with imaginary modes and those under 50 cm⁻¹ raised to that, which understates the entropy of what is loosely bound.", "°C": [200, 300, 400], "forward": {"rev-vdW-DF2_zero_point_change_to_the_top_eV": -0.04, "rev-vdW-DF2_prefactor_over_the_top_at_300_°C_per_s": "1.7e+13", "log10_rate_constant_per_s": {"rev-vdW-DF2": [3.1, 4.9, 6.2], "r²SCAN+rVV10": [1.8, 3.9, 5.3], "optB88-vdW": [3.5, 5.2, 6.5], "RPBE": [3.6, 5.4, 6.6], "range": [1.8, 1.5, 1.3], "range_without_RPBE": [1.7, 1.3, 1.2]}}, "backward": {"rev-vdW-DF2_zero_point_change_to_the_top_eV": -0.01, "rev-vdW-DF2_prefactor_over_the_top_at_300_°C_per_s": "3.3e+12", "log10_rate_constant_per_s": {"rev-vdW-DF2": [8.7, 9.4, 9.9], "r²SCAN+rVV10": [8.0, 8.8, 9.4], "optB88-vdW": [8.8, 9.5, 9.9], "RPBE": [7.9, 8.7, 9.3], "range": [0.9, 0.8, 0.6], "range_without_RPBE": [0.8, 0.7, 0.5]}}}, "in_rev-vdW-DF2": {"apart": {"PFO*": "O to 1 Ir; P to 3 Ir", "F*": "F to 1 Ir", "PO*": "P to 3 Ir"}, "along_the_path": {"before": {"eV_against_the_top_on_the_structures_mesh": -0.99, "parting_P2–F3_Å": 1.58, "bonded": "O to 1 Ir; P to 3 Ir"}, "top": {"eV_against_the_top_on_the_structures_mesh": 0.0, "parting_P2–F3_Å": 2.31, "bonded": "P to 3 Ir; F to 1 Ir"}, "after": {"eV_against_the_top_on_the_structures_mesh": -0.33, "parting_P2–F3_Å": 3.27, "bonded": "P to 3 Ir; F to 1 Ir"}}, "at_the_top": {"bonds_to_the_slab_Å": {"P2–Ir(s)": [2.25, 2.25, 2.8], "F3–Ir(s)": [2.04]}, "own_bonds_Å": {"O1–P2": 1.48}, "bader_charge_e": -0.33, "bader_charges_e": {"O1": -1.27, "P2": 1.54, "F3": -0.6}, "work_function_eV": {"clean": 5.75, "with_it": 6.51}, "d_band_centre_of_the_bonded_atoms_when_clean_eV": -2.13, "largest_move_of_a_slab_atom_Å": 0.1, "wavenumbers_cm-1": "192i 94 139 142 193 300 310 428 1234", "structure_Å": "O1 0.00 0.00 3.22; P2 0.00 -0.40 1.80; F3 -0.01 -2.69 2.07; Ir(s) -1.44 -0.61 0.08; Ir(s) 1.43 -0.62 0.07; Ir(s) -0.01 1.79 0.04; Ir(s) 0.00 -3.01 0.05"}}, "run_times": ["a search for a fragment's poses with the learned potential PET-MAD (99 atoms): 794 s on 16 vCPUs (AMD EPYC).", "a search for a step's saddles with the learned potential PET-MAD (99 atoms): 1,704 s on 16 vCPUs (AMD EPYC).", "rev-vdW-DF2 search for a saddle and its ends in our DFT code, with the learned potential PET-MAD choosing the steps (99 atoms): 1,040 s on 16 vCPUs (AMD EPYC).", "rev-vdW-DF2 relaxation of a slab in our DFT code (96 atoms): 58 s on 16 vCPUs (AMD EPYC).", "rev-vdW-DF2 single point on a slab in our DFT code, with a search for lower electronic states, 3 runs (96 to 99 atoms): 30 to 644 s each on 16 vCPUs (AMD EPYC).", "r²SCAN+rVV10 single point on a slab in our DFT code, with a search for lower electronic states, 2 runs (96 to 99 atoms): 206 to 241 s each on 16 vCPUs (AMD EPYC).", "optB88-vdW single point on a slab in our DFT code, with a search for lower electronic states, 2 runs (96 to 99 atoms): 52 to 130 s each on 16 vCPUs (AMD EPYC).", "RPBE single point on a slab in our DFT code, with a search for lower electronic states, 2 runs (96 to 99 atoms): 39 to 54 s each on 16 vCPUs (AMD EPYC).", "searches for saddles and their ends with a learned potential, and not DFT (99 atoms): 15 s on one shared H100.", "rev-vdW-DF2 force constants of an adsorbate by finite differences in our DFT code (99 atoms): 567 s on 16 vCPUs (AMD EPYC)."]}